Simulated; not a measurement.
{"formula": "Zn2In2O5", "space_group": "P6_3/mmc", "property": "band gap under pressure", "method": {"name": "r²SCAN, from cells of slightly less and more volume with the shape and atoms relaxed, at 0 K", "program": "dft", "known_error": "In our tests of r²SCAN on nine mostly stiff crystals without moments, the gap's dE/d ln V was on average 1.0 eV from the measured one and its dE/dP 7 meV per GPa, though a soft crystal's error per GPa can be many times that."}, "notes": ["The remaining notes are on the crystal's structure and ground state.", "The gap of an oxide of Zn, Cd, In or tetravalent Sn in r²SCAN is often half the real one."], "structure": {"cell": {"a": 3.43, "c": 22.791}, "sites": [["Zn", "4f", "1/3", "2/3", 0.6307], ["In", "2a", 0, 0, 0], ["In", "2c", "1/3", "2/3", 0.25], ["O", "2d", "1/3", "2/3", 0.75], ["O", "4f", "1/3", "2/3", 0.1544], ["O", "4f", "1/3", "2/3", 0.5449]], "relaxed_in": "r²SCAN", "starting_structure": "a calculated one from the Materials Project"}, "values": {"gap_slope_with_pressure_meV_per_GPa": 20.3, "gap_slope_with_log_volume_eV": -3.1, "least_direct_gap_slope_with_log_volume_eV": -3.1, "hydrostatic_bulk_modulus_GPa": 153}, "ground_state": {"method": "r²SCAN", "program": "dft", "energy_above_hull_meV_per_atom": 97, "band_gap_eV": 1.29, "magnetic_order": "none"}, "notes_on_the_results": {"notes": ["With 2% less and more volume (steps of 0.02 in ln V), and the shape and atoms relaxed, the pressure changes by +3.19 and −2.92 GPa, which is a bulk modulus of 153 GPa. Each 1% of volume changes a by 0.28% and c by 0.43%.", "The r²SCAN gap changes by +60 meV when squeezed and by −63 meV when stretched, so dE/d ln V is −3.10 eV and dE/dP is 20.3 meV per GPa.", "The gap stays direct, so the least direct gap has nearly the same slope.", "The remaining notes are on the crystal's structure and ground state.", "The crystal's relaxation began in space group P6_3mc with 18 atoms in the primitive cell, and ended within 0.03 Å of the higher symmetry of space group P6_3/mmc."]}, "run_times": {"this_property": ["r²SCAN relaxation in a fixed cell, 5 runs (18 atoms, 242 k-points): from 10 s (1 step) to 15 s (4 steps) on 16 vCPUs (AMD EPYC), summing to 62 s.", "r²SCAN single point with band energies, 3 runs (18 atoms, 49 k-points, bands at 30 k-points): 11 to 15 s each on 4 vCPUs (AMD EPYC), summing to 38 s.", "Together these used 19 vCPU-minutes."]}}